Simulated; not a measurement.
{"formula": "Cu2Al2SeS3", "space_group": "C2", "property": "point defect", "of": {"defect": "Cu vacancy"}, "method": {"name": "HSE06 supercell at one k-point, with the atoms held where r²SCAN left them after a search in PBEsol, and corrected for its size", "program": "VASP 6.6.1, with our DFT code for the band gap and the permittivities, and pydefect 0.10.1 for the correction", "known_error": "This sort of defect wasn't checked systematically, but donors' levels deeper than 0.1 eV were 0.3 eV from measured ones on average, and anion vacancies' 0.5 eV."}, "notes": ["Charges from +1 to −1 were calculated, in a supercell of 48 atoms whose images lie 10.0 Å apart. There, at one mean-value k-point, away from Γ, VASP relaxed six defect structures with PBEsol, and then, with r²SCAN, the best at each charge that the defect held. A relaxation stops, often at its first step in the second functional, once it is predicted to gain under 4 meV more in the first or 8 meV in the second, and that gain is counted. One that runs out of steps may have up to 50 meV left. The size correction (after Kumagai and Oba) uses a static permittivity of 8.1 to 8.4 by axis.", "The remaining notes are on the crystal's structure and ground state.", "r²SCAN puts Cu's and Ag's filled d levels too high, so such a compound's gap is typically 0.6 to 1.1 eV too narrow, and can close."], "caution": "Some of these results are doubtful; see the notes after them.", "values": {"host_band_gap_eV": 2.85, "stable_charges": [0, -1], "transition_levels": [{"charges": "0/-1", "above_valence_band_eV": 0.16, "below_conduction_band_eV": 2.69, "kind": "shallow acceptor"}]}, "structure": {"cell": {"a": 11.871, "b": 5.365, "c": 5.369, "beta": 116.57}, "sites": [["Cu", "4c", 0.1321, 0, 0.8676], ["Al", "4c", 0.1274, 0.5205, 0.3839], ["Se", "2a", 0, 0.2625, 0], ["S", "2b", 0, 0.7578, 0.5], ["S", "4c", 0.2501, 0.2652, 0.7413]], "relaxed_in": "r²SCAN", "starting_structure": "a calculated one from the Open Quantum Materials Database"}, "ground_state": {"method": "r²SCAN", "program": "our DFT code", "energy_above_hull_meV_per_atom": 5, "magnetic_order": "none"}, "notes_on_the_results": {"notes": ["VASP then ran HSE06 on two of the defect's structures and on the perfect cell, with the atoms held. Those are the states that were stable in r²SCAN or might become so, and the hybrid hasn't tested any other charge. The valence-band top is the perfect cell's highest level, moved by r²SCAN's step from its k-point to the true top, and the gap of 2.8 eV is HSE06's by our DFT code.", "As the Fermi level rises through the gap, the defect's charge goes from 0 to −1. (0/−1) is shallow: no deeper state of its hole was found, and a hydrogen-like model with a calculated band mass of 0.81 free-electron masses binds it by roughly 0.16 eV. No positive state was found to be stable in the gap.", "Counting from the valence-band top, the study from r²SCAN's energies, in the same gap, has (0/−1) shallow, about 0.16 eV from the valence-band top by a hydrogen-like model.", "At a charge of −1, its 3 nearest S (at first 2.30 Å away) move about 0.05 Å inwards, and its nearest Se (at first 2.44 Å away) moves about 0.1 Å inwards.", "In HSE06 some of the charge is in a band at a charge of 0, so that state is left out.", "These further numbers aren't settled. A state at a charge of 0 isn't counted, since some of the charge is in a band. If it is counted, then by HSE06's own states, at 0 and −1, (0/−1) lies 0.13 eV above the valence-band top. The energy of so spread a hole depends on the cell. At its one k-point, the perfect crystal's highest filled level lies 0.19 eV below the valence-band top, and the hole gains up to 0.14 eV by exchange with itself.", "A shallow level's depth isn't the hybrid's own, since the model takes its mass and permittivity from the study in r²SCAN. HSE06 often makes so wide a gap too narrow, by a few tenths of an eV or, in the widest, by over 2 eV, so levels may lie further from one edge or both than is given, and one just inside the true gap may be missed."]}, "run_times": {"this_property": ["Our DFT code, r²SCAN single point (8 atoms, 60 k-points): 7 s on 4 vCPUs (AMD EPYC).", "Our DFT code, HSE06 single point with band energies (8 atoms, 60 k-points, bands at 2 k-points): 55 s on 16 vCPUs (AMD EPYC).", "Our DFT code, r²SCAN single point with band energies (8 atoms, 128 k-points, bands at 4 k-points): 12 s on 4 vCPUs (AMD EPYC).", "Our DFT code, r²SCAN DFPT Γ-point phonons, permittivity and Born charges with their ground state (8 atoms, 96 k-points, further k-points of its own for the field's response): 36 s on 16 vCPUs (AMD EPYC).", "pydefect, finite-size charge corrections, 6 runs: 2 to 3 s each on 4 vCPUs, summing to 13 s.", "Its runs, timed or not, include those on the perfect crystal, and the semilocal search for the defect's structures."]}}